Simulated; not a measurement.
{"formula": "Cd3MnI8", "space_group": "R-3m", "property": "relaxed structure and formation energy", "method": {"name": "r²SCAN+U+rVV10 (U = 1.7 eV on Mn)", "program": "our DFT code", "known_error": "On oxides and halides with a U in our tests, it missed measured formation enthalpies by 0.03 eV per atom and volumes by 2% on average. Its competing phases and elements may have used any of our builds. Put on one zero, their energies agreed within 0.13 meV per atom in nine of ten, but about one magnetic run in fifty ended in another state."}, "notes": ["A learned potential took the relaxation's first steps, and DFT finished it. No distortion of lower symmetry was looked for, except any that an order of spins or orbitals brings, so the crystal may be unstable against one.", "The values with spin–orbit coupling rest on a further run, with no atom moved and the spins started along c. All the others leave it out. In our tests on six compounds, our DFT code and VASP differed by 0.01 eV per atom on average in the coupling's effect on the formation energy.", "The hull is built from a list of measured and predicted phases of these elements, in the same method. Most of those were relaxed by a learned potential and then loosely by DFT, which in a few left the potential's cell as it was.", "The energies of the metals with a U, and of O₂, F₂ and Cl₂, each have a shift that is fitted to measured formation enthalpies.", "A label such as I1 counts that element's sites, in the structure's order.", "The formation energy is relative to hcp Cd, Mn's fitted energy and solid I₂.", "Our list of phases has no other structure of this formula, so none was compared.", "Its gap is called direct or indirect in the zone of the magnetic cell, which is twice as large as the crystal's primitive cell and folds its bands.", "In our tests on five chlorides and bromides, the gap in r²SCAN with a U was up to 1.5 eV too narrow.", "With spin–orbit coupling a gap in r²SCAN+U+rVV10 is usually too narrow, so it needn't be nearer the real one than the gap without.", "r²SCAN+U+rVV10 can choose the wrong magnetic order, or give one to a crystal that really has none."], "caution": "Some of these results are doubtful; see the notes after them.", "values": {"formation_energy_eV_per_atom": -0.742, "energy_above_hull_meV_per_atom": 3, "band_gap_eV": 2.24, "gap_is_direct": true, "least_direct_gap_eV": 2.24, "density_g_per_cm3": 5.48, "volume_Å3_per_atom": 35.53, "magnetic_order": "antiferromagnetic", "kind_of_order_is_decided_in_this_method": true, "net_moment_μB_per_formula_unit": 0.0, "formation_energy_with_spin_orbit_eV_per_atom": -0.727, "band_gap_with_spin_orbit_eV": 2.07, "dimensions_of_bonding": 2, "is_polar": false, "nearest_neighbours_Å": {"Mn–I": 2.93, "Cd–I": 2.98}, "neighbours": {"Cd": "6 I (2 at 2.98 and 4 at 2.99 Å) [CdI₆ octahedron]", "Mn": "6 I at 2.93 Å [MnI₆ octahedron]", "I1": "3 Cd at 2.98 Å", "I2": "1 Mn at 2.93 Å and 2 Cd at 2.99 Å"}, "lowest_mixture_of_other_formulas": [{"formula": "CdI2", "space_group": "P6_3mc", "share_of_atoms": 0.75, "formation_energy_eV_per_atom": -0.71, "structure_is_from": "the Materials Project"}, {"formula": "MnI2", "space_group": "P-3m1", "share_of_atoms": 0.25, "formation_energy_eV_per_atom": -0.848, "structure_is_from": "the Materials Project"}], "energy_above_that_mixture_meV_per_atom": 3}, "structure": {"cell": {"a": 8.446, "c": 20.702}, "sites": [["Cd", "9d", 0.5, 0, 0.5], ["Mn", "3b", 0, 0, 0.5], ["I", "6c", 0, 0, 0.2497], ["I", "18h", 0.1634, 0.8366, 0.5822]], "relaxed_in": "r²SCAN+U+rVV10 (U = 1.7 eV on Mn)", "before_relaxation": {"source": "a calculated one from the Alexandria database", "space_group": "C2/m", "cell": {"a": 14.85, "b": 8.575, "c": 9.02, "beta": 123.85}, "sites": [["Cd", "2a", 0, 0, 0], ["Cd", "4e", 0.25, 0.25, 0], ["Mn", "2b", 0, 0.5, 0], ["I", "4i", 0.2449, 0, 0.2307], ["I", "4i", 0.2622, 0, 0.774], ["I", "8j", 0.0043, 0.2576, 0.774]]}}, "notes_on_the_results": {"notes": ["The crystal's relaxation began in space group C2/m with 12 atoms in the primitive cell, and ended within 0.03 Å of the higher symmetry of space group R-3m.", "Through its 6 I, Cd shares edges with 4 Cd and 2 Mn. Through its 6 I, Mn shares edges with 6 Cd.", "The strongest bonds, judged by their lengths, form layers, and the shortest contact between those is I–I at 4.22 Å.", "The spins lie 8.4 Å or more apart and hardly couple, so they would be paramagnetic at all but the lowest temperatures.", "Occupations of the d shells' natural orbitals, out of 1 for each spin, with U = 1.7 eV on Mn: Mn, majority 1.00 × 5 and minority 0.11 × 2, 0.02 × 3.", "Its band edges weren't searched for again with spin–orbit coupling, so its gap with that may be too wide."]}, "run_times": {"relaxation_and_ground_state": ["The learned potential PET-OMat, first guess at the structure, which DFT may not use (12 atoms): 10 s on 4 vCPUs (AMD EPYC).", "Our DFT code, r²SCAN+U+rVV10 single point, 3 runs (12 atoms, spin-polarised): from 23 s (24 k-points) to 45 s (24 k-points, light settings) on 4 vCPUs (Intel Xeon), summing to 1.7 min.", "Our DFT code, r²SCAN+U+rVV10 single point, 9 runs (spin-polarised, light settings): from 10 s (12 atoms, 36 k-points) to 38 s (24 atoms, 32 k-points) on 16 vCPUs (Intel Xeon), summing to 3.1 min.", "Our DFT code, r²SCAN+U+rVV10 relaxation, 6 runs (spin-polarised): from 22 s (12 atoms, 24 k-points, 2 steps) to 49 s (24 atoms, 60 k-points, 2 steps) on 16 vCPUs (Intel Xeon), summing to 3.5 min.", "Our DFT code, r²SCAN+U+rVV10 single point with band energies, 3 runs (24 atoms, spin-polarised): from 27 s (8 k-points, bands at 11 k-points) to 1.9 min (60 k-points, bands at 58 k-points) on 16 vCPUs (Intel Xeon), summing to 3.2 min.", "Our DFT code, r²SCAN+U+rVV10+SOC single point with band energies (24 atoms, 8 k-points, bands at 11 k-points): 2.1 min on 16 vCPUs (Intel Xeon).", "Together these used 3.3 vCPU-hours."]}}